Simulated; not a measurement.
{"material": "amorphous LaNbO₄ on 4H-SiC", "family": "amorphous insulators on GaN and silicon carbide", "design": {"channel": "4H-SiC", "host": "La", "guest": "Nb", "share": 0.5, "nitrogen": 0}, "what": "one cell of amorphous LaNbO₄", "formula": "La16Nb16O64", "method": "Quenched from the melt with the learned potential PET-MAD, which also gave the vibrations, and relaxed with its cell in r²SCAN (our DFT code). The gap with vibrations is from one snapshot, so its difference from the gap at rest is noisy. A gap is at Γ. It passes over one filled level for every 20 anions, and up to as many empty ones that are spread over fewer than ten atoms. The number of empty levels that are passed over is 3 in r²SCAN, 3 in HSE06, and in dielectric-dependent PBE0 3 at rest and 1 in the snapshot. So those four gaps may not all end on the same level. With 1 empty level passed over in each, and the same filled ones, the gaps would be 3.84, 4.89, 5.63 and 5.40 eV. Our DFT code is version 0.2.0, and VASP is version 6.6.1, in our patched build r10. PET-MAD gives forces in two ways, as the gradient of its energy and by a quicker direct prediction, which needn't agree with it. This cell was quenched with the gradient, and the glasses in the method's own check against measurements with the direct forces. The optical permittivity is from r²SCAN in VASP.", "check_against_measurements": {"summary": "Barriers for holes were compared with 18 photoemission values from three groups, mostly of simple oxides on GaN. A change of insulator within one group's values was 0.63 eV off, against 1.03 eV for predicting no change, but among the metal oxides alone it was hardly better than predicting no change. Barriers for electrons failed the same check (1.6 eV off, no better than no change), and oxynitrides, the interface's own dipole and the other properties are unchecked.", "properties": {"barrier for holes": {"bar": "missed, with an error in a change of 0.63 eV, where 0.5 was allowed and predicting no change gives 1.03", "least_change_taken_as_resolved": "0.65 eV"}}, "failed": {"barrier for electrons": "an error in a change of 1.63 eV, against a bar of 0.50 and 1.60 for predicting no change"}}, "known_limit": "Against 12 measured cases on GaN and SiC, ten of this method's conduction edges were within about 0.8 eV, as often high as low. MgO's was about 3 eV too low, and that of an oxide of Al and Ti 1.5 eV too high. So a change in the barrier for electrons between insulators was no better than predicting none.", "caveats": ["By our own rule, a cell is partly crystallised if its cations' strongest Bragg peak is over half a perfect crystal's. Glassy ones have 0.15 to 0.4 of it, and some lie between.", "The hybrid's gaps of these glasses can miss those of real films by about 2 eV either way. Silica's is 9.9 eV against a measured 8.9 (Afanas'ev and Stesmans, 2000), and MgO's barriers on GaN are 2.3 eV for holes and 0.1 for electrons, against a measured 1.2 and 2.8 (Supardan and colleagues, 2019)."], "quench_ps": 13.8, "partly_crystallised": false, "density_g_cm3": 5.185, "optical_permittivity_zz": 4.06, "gap_ev": {"r2scan": 4.058, "hse06": 5.12, "dielectric_dependent_pbe0": 5.853, "dielectric_dependent_pbe0_with_vibrations": 5.403}, "cations": {"La": {"anions_around": 7.438, "median_bond_angstrom": 2.504}, "Nb": {"anions_around": 5.312, "median_bond_angstrom": 1.935}}, "largest_force_left_ev_angstrom": 0.043, "structure_from_learned_potential": {"lattice_angstrom": [[11.634, 0.0, 0.0], [0.0, 11.634, 0.0], [0.0, 0.0, 11.634]], "sites_fractional": [["La", 0.6341, 0.9711, 0.2875], ["O", 0.2196, 0.0222, 0.8841], ["O", 0.7671, 0.6749, 0.1878], ["O", 0.5221, 0.6608, 0.2381], ["La", 0.3152, 0.9895, 0.0637], ["Nb", 0.9015, 0.8301, 0.2007], ["Nb", 0.4125, 0.7785, 0.2413], ["Nb", 0.326, 0.99, 0.4128], ["O", 0.4696, 0.0746, 0.9589], ["O", 0.003, 0.9421, 0.1495], ["O", 0.0861, 0.4851, 0.062], ["Nb", 0.1244, 0.1548, 0.8842], ["O", 0.3709, 0.5419, 0.5508], ["O", 0.4422, 0.8682, 0.3792], ["O", 0.7552, 0.2232, 0.5989], ["Nb", 0.5211, 0.4527, 0.0599], ["Nb", 0.4281, 0.4596, 0.6746], ["O", 0.3042, 0.682, 0.3369], ["La", 0.4171, 0.5039, 0.3581], ["O", 0.2505, 0.9683, 0.2726], ["O", 0.9844, 0.6945, 0.1557], ["O", 0.6788, 0.0222, 0.9341], ["O", 0.2157, 0.1268, 0.4293], ["O", 0.6496, 0.526, 0.0032], ["O", 0.1673, 0.1535, 0.693], ["La", 0.2096, 0.3295, 0.1011], ["O", 0.5927, 0.1532, 0.162], ["O", 0.3691, 0.0823, 0.5718], ["Nb", 0.8424, 0.0991, 0.5453], ["La", 0.3908, 0.668, 0.8706], ["La", 0.8694, 0.0462, 0.0084], ["O", 0.8226, 0.6113, 0.4152], ["O", 0.2322, 0.4454, 0.2725], ["O", 0.0824, 0.5602, 0.3874], ["La", 0.2152, 0.6933, 0.5511], ["La", 0.5505, 0.1801, 0.6208], ["O", 0.1866, 0.3444, 0.5046], ["La", 0.8769, 0.527, 0.0877], ["O", 0.6087, 0.2144, 0.8082], ["O", 0.8864, 0.9846, 0.6426], ["La", 0.2967, 0.9393, 0.7191], ["O", 0.9992, 0.7166, 0.5288], ["O", 0.3086, 0.4964, 0.7815], ["O", 0.952, 0.4036, 0.4548], ["O", 0.4848, 0.9037, 0.16], ["Nb", 0.5549, 0.9238, 0.8726], ["Nb", 0.2544, 0.2077, 0.5754], ["O", 0.8293, 0.528, 0.6237], ["O", 0.8542, 0.1361, 0.2137], ["O", 0.0724, 0.2879, 0.2613], ["O", 0.9087, 0.87, 0.3524], ["O", 0.3828, 0.5292, 0.0491], ["Nb", 0.0054, 0.7956, 0.809], ["O", 0.4728, 0.0824, 0.3647], ["Nb", 0.5948, 0.1787, 0.9572], ["La", 0.1666, 0.6319, 0.1863], ["O", 0.5268, 0.3861, 0.2075], ["O", 0.7397, 0.2377, 0.0295], ["O", 0.9712, 0.1469, 0.8635], ["O", 0.105, 0.8607, 0.7068], ["O", 0.608, 0.7742, 0.8602], ["O", 0.8883, 0.5232, 0.8943], ["O", 0.3013, 0.7721, 0.1199], ["O", 0.3696, 0.2923, 0.6585], ["O", 0.7321, 0.0118, 0.4697], ["Nb", 0.6936, 0.6505, 0.3271], ["O", 0.6607, 0.2394, 0.3484], ["La", 0.7356, 0.3956, 0.4822], ["La", 0.0868, 0.4887, 0.841], ["La", 0.8292, 0.8191, 0.5396], ["O", 0.3252, 0.745, 0.7052], ["La", 0.732, 0.5975, 0.8039], ["O", 0.0823, 0.5342, 0.6371], ["O", 0.1749, 0.3077, 0.8947], ["O", 0.4006, 0.8717, 0.9043], ["Nb", 0.1033, 0.3952, 0.3775], ["O", 0.9605, 0.1411, 0.4508], ["O", 0.4957, 0.3179, 0.9806], ["Nb", 0.9627, 0.5592, 0.5341], ["O", 0.7995, 0.3925, 0.2221], ["O", 0.7721, 0.907, 0.143], ["O", 0.5288, 0.9791, 0.7286], ["O", 0.1304, 0.1443, 0.0511], ["O", 0.9569, 0.8916, 0.9221], ["O", 0.3529, 0.1968, 0.1813], ["La", 0.0579, 0.0837, 0.2896], ["O", 0.6712, 0.7912, 0.3955], ["O", 0.4216, 0.3048, 0.4037], ["Nb", 0.4755, 0.2223, 0.2792], ["O", 0.1021, 0.6831, 0.8738], ["O", 0.5272, 0.5551, 0.7625], ["O", 0.8667, 0.742, 0.7392], ["O", 0.2525, 0.8915, 0.5128], ["O", 0.5666, 0.383, 0.6058], ["Nb", 0.7418, 0.2458, 0.2026], ["O", 0.6139, 0.5224, 0.3913]]}, "structure_after_r2scan": {"lattice_angstrom": [[11.487, -0.084, 0.31], [-0.084, 12.344, -0.113], [0.31, -0.113, 10.7]], "sites_fractional": [["La", 0.6495, 0.9789, 0.2612], ["O", 0.1887, 0.022, 0.8794], ["O", 0.7593, 0.6797, 0.1544], ["O", 0.5373, 0.6752, 0.2342], ["La", 0.286, 0.0003, 0.0677], ["Nb", 0.9474, 0.8524, 0.1775], ["Nb", 0.4256, 0.7806, 0.2344], ["Nb", 0.3344, 0.9998, 0.4179], ["O", 0.4531, 0.0703, 0.9516], ["O", 0.0647, 0.948, 0.1314], ["O", 0.084, 0.48, 0.0701], ["Nb", 0.1012, 0.1499, 0.8975], ["O", 0.374, 0.527, 0.5571], ["O", 0.4519, 0.8846, 0.3678], ["O", 0.7576, 0.2571, 0.5907], ["Nb", 0.5262, 0.4403, 1.0], ["Nb", 0.4225, 0.4428, 0.6832], ["O", 0.3203, 0.6818, 0.3437], ["La", 0.4316, 0.5043, 0.3364], ["O", 0.2486, 0.975, 0.2799], ["O", 0.999, 0.7067, 0.1863], ["O", 0.6627, 0.0067, 0.9457], ["O", 0.2163, 0.133, 0.4313], ["O", 0.6748, 0.5009, 0.0027], ["O", 0.1387, 0.1581, 0.7004], ["La", 0.2161, 0.331, 0.1016], ["O", 0.5939, 0.1437, 0.153], ["O", 0.362, 0.0874, 0.5874], ["Nb", 0.8273, 0.124, 0.5695], ["La", 0.3626, 0.6673, 0.891], ["La", 0.8523, 0.955, 0.8986], ["O", 0.8397, 0.5891, 0.3597], ["O", 0.239, 0.4449, 0.2835], ["O", 0.0942, 0.5636, 0.4007], ["La", 0.2195, 0.6987, 0.5515], ["La", 0.5467, 0.2007, 0.5646], ["O", 0.1759, 0.3457, 0.5373], ["La", 0.883, 0.5353, 0.1096], ["O", 0.6181, 0.1568, 0.7655], ["O", 0.8554, 0.0111, 0.6824], ["La", 0.3088, 0.9283, 0.7276], ["O", 0.9834, 0.7349, 0.498], ["O", 0.294, 0.4895, 0.8001], ["O", 0.953, 0.4251, 0.481], ["O", 0.5052, 0.8899, 0.1255], ["Nb", 0.5342, 0.9034, 0.9073], ["Nb", 0.2437, 0.2072, 0.5834], ["O", 0.8018, 0.5733, 0.6108], ["O", 0.8421, 0.1361, 0.2132], ["O", 0.0732, 0.2966, 0.2802], ["O", 0.9318, 0.9151, 0.3404], ["O", 0.3944, 0.5173, 0.062], ["Nb", 0.0132, 0.7293, 0.8323], ["O", 0.4785, 0.0919, 0.3661], ["Nb", 0.5887, 0.1609, 0.9315], ["La", 0.1757, 0.6244, 0.1886], ["O", 0.5185, 0.368, 0.1739], ["O", 0.7228, 0.2433, 0.0019], ["O", 0.9471, 0.1235, 0.9008], ["O", 0.1019, 0.813, 0.7226], ["O", 0.5849, 0.7585, 0.8938], ["O", 0.9124, 0.5876, 0.8904], ["O", 0.3125, 0.755, 0.1149], ["O", 0.3652, 0.2934, 0.6684], ["O", 0.7239, 0.0448, 0.475], ["Nb", 0.702, 0.665, 0.3155], ["O", 0.6491, 0.2566, 0.3435], ["La", 0.7441, 0.4113, 0.4541], ["La", 0.0963, 0.4751, 0.8375], ["La", 0.8414, 0.8572, 0.5454], ["O", 0.3375, 0.7398, 0.703], ["La", 0.7224, 0.6218, 0.8213], ["O", 0.0486, 0.5909, 0.6633], ["O", 0.145, 0.2995, 0.8967], ["O", 0.3689, 0.8679, 0.9213], ["Nb", 0.1064, 0.4011, 0.3987], ["O", 0.962, 0.1456, 0.4791], ["O", 0.4965, 0.3004, 0.9342], ["Nb", 0.9492, 0.5901, 0.5248], ["O", 0.8118, 0.3781, 0.2168], ["O", 0.806, 0.9071, 0.1229], ["O", 0.5235, 0.9327, 0.7443], ["O", 0.136, 0.1534, 0.0722], ["O", 0.9747, 0.8177, 0.9685], ["O", 0.3461, 0.1918, 0.1741], ["La", 0.0465, 0.094, 0.2861], ["O", 0.7025, 0.8, 0.3956], ["O", 0.4186, 0.3029, 0.4065], ["Nb", 0.4739, 0.2289, 0.2617], ["O", 0.1443, 0.6565, 0.9018], ["O", 0.517, 0.5136, 0.8246], ["O", 0.8536, 0.7763, 0.7621], ["O", 0.2602, 0.8948, 0.5176], ["O", 0.566, 0.394, 0.6038], ["Nb", 0.7431, 0.243, 0.1802], ["O", 0.6177, 0.5441, 0.3911]]}, "run_times": ["r²SCAN and HSE06 on the channel's crystal in our DFT code (8 atoms): 8 s on 16 vCPUs (Intel Xeon).", "melt and quench of the insulator on the channel with PET-MAD, 10 runs (270 atoms): 565 to 1,582 s each on 16 vCPUs (AMD EPYC, Intel Xeon).", "r²SCAN relaxation of the stack in our DFT code, 10 runs (366 atoms): 284 to 599 s each on 16 vCPUs (AMD EPYC, Intel Xeon).", "melt, quench and vibrations of the glass with PET-MAD, on its energy's gradient, 6 runs (96 atoms): 1,839 to 2,223 s each on 4 vCPUs (Intel Xeon).", "r²SCAN relaxation of the glass in our DFT code, 6 runs (96 atoms): 202 to 1,079 s each on 16 vCPUs (AMD EPYC, Intel Xeon).", "levels of the glass in our DFT code, once with HSE06 and twice with dielectric-dependent PBE0, 6 runs (96 atoms): 278 to 300 s each on 16 vCPUs (AMD EPYC)."]}